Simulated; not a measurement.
{"series": "Loss of X from CuX2 as a radical, in the gas", "what_changes": "the ligand X", "about": "These values are gathered from the members' own records, and the series may have further members that aren't given here. A pair of members is compared in the methods that have both. The methods disagree on it if two put it in opposite orders, each by more than any stated margin, and it's otherwise too close to tell if one is within that margin. Signs are counted likewise. A percentage is null where the mean size is within the margin. Agreement between methods doesn't show that they're right.", "quantities": [{"quantity": "the reaction's enthalpy at 298 K, in kJ/mol", "methods_and_checks": ["Single points, in Gaussian bases, on PBE0-D3(BJ) structures, with shared vibrational and spin–orbit terms. CCSD(T) is in a triple-zeta basis, with MP2's correction to quadruple zeta. A member may never have been made. The check that follows covers only the members that are marked as within it. On 30 measured transition metals' bond enthalpies (nearly all to F, Cl or methyl, and none of them to Zr or Hf), ωB97M-V is off by a mean of 18 kJ/mol (4.8%), and passes the marks that were set beforehand."], "members": [{"member": "CuCp2 (X = Cp)", "note": "CCSD(T) is unsure for CuCp2, whose T1 diagnostic is 0.045.", "ωB97M-V": 184.6, "PBE0-D3(BJ)": 205.8, "r²SCAN-D4": 240.2, "ωB97M(2)": 207.8, "CCSD(T)": 208.1}, {"member": "Cu(MeCp)2 (X = MeCp, methylcyclopentadienyl)", "note": "CCSD(T) is unsure for Cu(MeCp)2, whose T1 diagnostic is 0.049.", "ωB97M-V": 187.6, "PBE0-D3(BJ)": 211.9, "r²SCAN-D4": 248.8, "ωB97M(2)": 219.1, "CCSD(T)": 211.2}, {"member": "Cu(EtCp)2 (X = EtCp, ethylcyclopentadienyl)", "note": "Without the double hybrid the functionals' values of the reaction energy still span 59 kJ/mol, and no CCSD(T) decides between them.", "ωB97M-V": 191.3, "PBE0-D3(BJ)": 214.8, "r²SCAN-D4": 250.6, "ωB97M(2)": 221.8}, {"member": "Cu(iPrCp)2 (X = iPrCp, isopropylcyclopentadienyl)", "note": "Without the double hybrid the functionals' values of the reaction energy still span 58 kJ/mol, and no CCSD(T) decides between them.", "ωB97M-V": 193.7, "PBE0-D3(BJ)": 217.0, "r²SCAN-D4": 252.1, "ωB97M(2)": 224.2}, {"member": "Cu(C5Me5)2 (X = C5Me5, pentamethylcyclopentadienyl)", "note": "Without the double hybrid the functionals' values of the reaction energy still span 54 kJ/mol, and no CCSD(T) decides between them.", "ωB97M-V": 201.9, "PBE0-D3(BJ)": 221.6, "r²SCAN-D4": 255.9, "ωB97M(2)": 237.6}, {"member": "Cu(allyl)2 (X = allyl, allyl)", "note": "CCSD(T) is unsure for Cu(allyl)2, whose T1 diagnostic is 0.065. The DFT code warned of allyl in CCSD(T) (reference not lowest), so that method's value is less sure.", "ωB97M-V": 135.8, "PBE0-D3(BJ)": 144.2, "r²SCAN-D4": 174.3, "ωB97M(2)": 169.5, "CCSD(T)": 153.9}, {"member": "CuF2 (X = F)", "note": "It's within the check. The DFT code warned of CuF2 in r²SCAN-D4 (unstable start), so that method's value is less sure. CCSD(T) is unsure for CuF, whose T1 diagnostic is 0.040.", "ωB97M-V": 361.6, "PBE0-D3(BJ)": 366.4, "r²SCAN-D4": 387.0, "ωB97M(2)": 333.0, "CCSD(T)": 370.9}, {"member": "CuCl2 (X = Cl)", "note": "It's within the check. CCSD(T) is unsure for CuCl2, whose T1 diagnostic is 0.045. The DFT code warned of CuCl2 in CCSD(T) (reference not lowest), so that method's value is less sure.", "ωB97M-V": 247.3, "PBE0-D3(BJ)": 267.6, "r²SCAN-D4": 309.2, "ωB97M(2)": 236.5, "CCSD(T)": 240.3}, {"member": "CuBr2 (X = Br)", "note": "It's within the check. CCSD(T) is unsure for CuBr2, whose T1 diagnostic is 0.044. The DFT code warned of CuBr2 in CCSD(T) (reference not lowest), so that method's value is less sure.", "ωB97M-V": 188.5, "PBE0-D3(BJ)": 221.3, "r²SCAN-D4": 266.0, "ωB97M(2)": 197.0, "CCSD(T)": 195.6}, {"member": "CuI2 (X = I)", "note": "It's within the check. CuI2 has a degenerate ground state, whose spin–orbit lowering (about 21 kJ/mol to first order) is treated only roughly, and may be missed in part or wholly. Every method shares that error. CCSD(T) is unsure for CuI2, whose T1 diagnostic is 0.060. The DFT code warned of CuI2 in CCSD(T) (reference not lowest), so that method's value is less sure.", "ωB97M-V": 138.0, "PBE0-D3(BJ)": 178.5, "r²SCAN-D4": 221.3, "ωB97M(2)": 163.2, "CCSD(T)": 145.8}, {"member": "Cu(OAc)2 (X = OAc, acetato)", "note": "The DFT code warned of OAc in CCSD(T) (other roots, reference not lowest), so that method's value is less sure.", "ωB97M-V": 352.6, "PBE0-D3(BJ)": 350.8, "r²SCAN-D4": 371.9, "ωB97M(2)": 338.3, "CCSD(T)": 366.2}, {"member": "Cu(acac)2 (X = acac, acetylacetonato)", "ωB97M-V": 292.8, "PBE0-D3(BJ)": 305.1, "r²SCAN-D4": 331.0, "ωB97M(2)": 273.1}, {"member": "Cu(tfac)2 (X = tfac, trifluoroacetylacetonato)", "ωB97M-V": 297.9, "PBE0-D3(BJ)": 310.7, "r²SCAN-D4": 338.2, "ωB97M(2)": 279.9}, {"member": "Cu(hfac)2 (X = hfac, hexafluoroacetylacetonato)", "ωB97M-V": 304.7, "PBE0-D3(BJ)": 319.4, "r²SCAN-D4": 347.7, "ωB97M(2)": 288.2}, {"member": "Cu(thd)2 (X = thd, 2,2,6,6-tetramethyl-3,5-heptanedionato)", "ωB97M-V": 313.9, "PBE0-D3(BJ)": 324.8, "r²SCAN-D4": 349.1, "ωB97M(2)": 294.8}, {"member": "Cu(acnac)2 (X = acnac, 4-methylamino-3-penten-2-onato)", "ωB97M-V": 277.2, "PBE0-D3(BJ)": 284.1, "r²SCAN-D4": 299.7, "ωB97M(2)": 256.0}, {"member": "Cu(nacnac)2 (X = nacnac, N,N'-dimethyl-2,4-pentanediiminato)", "ωB97M-V": 255.1, "PBE0-D3(BJ)": 261.0, "r²SCAN-D4": 270.9, "ωB97M(2)": 233.9}, {"member": "Cu(Me-amd)2 (X = Me-amd, N,N'-dimethylacetamidinato)", "ωB97M-V": 266.7, "PBE0-D3(BJ)": 278.9, "r²SCAN-D4": 292.4, "ωB97M(2)": 257.8}, {"member": "Cu(iPr-fmd)2 (X = iPr-fmd, N,N'-diisopropylformamidinato)", "ωB97M-V": 260.1, "PBE0-D3(BJ)": 271.2, "r²SCAN-D4": 282.0, "ωB97M(2)": 249.5}, {"member": "Cu(iPr-amd)2 (X = iPr-amd, N,N'-diisopropylacetamidinato)", "ωB97M-V": 264.1, "PBE0-D3(BJ)": 275.6, "r²SCAN-D4": 285.3, "ωB97M(2)": 253.1}, {"member": "Cu(guan)2 (X = guan, N,N'-diisopropyl-2-dimethylamidoguanidinato)", "ωB97M-V": 282.6, "PBE0-D3(BJ)": 291.4, "r²SCAN-D4": 304.1, "ωB97M(2)": 271.3}, {"member": "Cu(dmae)2 (X = dmae, 2-dimethylaminoethoxo)", "ωB97M-V": 353.5, "PBE0-D3(BJ)": 344.5, "r²SCAN-D4": 359.2, "ωB97M(2)": 345.0}, {"member": "Cu(dmap)2 (X = dmap, 1-dimethylamino-2-propoxo)", "ωB97M-V": 357.7, "PBE0-D3(BJ)": 349.0, "r²SCAN-D4": 362.9, "ωB97M(2)": 349.1}, {"member": "Cu(dmamp)2 (X = dmamp, 1-dimethylamino-2-methyl-2-propoxo)", "ωB97M-V": 360.3, "PBE0-D3(BJ)": 349.9, "r²SCAN-D4": 362.8, "ωB97M(2)": 351.1}, {"member": "Cu(mmp)2 (X = mmp, 1-methoxy-2-methyl-2-propoxo)", "ωB97M-V": 328.7, "PBE0-D3(BJ)": 322.6, "r²SCAN-D4": 340.9, "ωB97M(2)": 319.4}, {"member": "Cu(dmp)2 (X = dmp, 3-dimethylaminopropyl)", "ωB97M-V": 203.2, "PBE0-D3(BJ)": 200.9, "r²SCAN-D4": 214.3, "ωB97M(2)": 199.5}], "agreement": {"margin": 4.0, "all methods": {"on_each_member's_sign": {"agree": 26, "disagree": 0}, "on_each_pair's_order": {"agree": 280, "disagree": 27, "too_close_to_tell": 18}}, "PBE0-D3(BJ) against ωB97M-V": {"on_each_member's_sign": {"agree": 26, "disagree": 0}, "on_each_pair's_order": {"agree": 298, "disagree": 7, "too_close_to_tell": 20}, "mean_difference": 11.1, "mean_absolute_difference_as_percent_of_the_mean_size": 5.4, "mean_absolute_difference_in_changes_between_members_as_percent_of_their_mean_size": 17.9}, "r²SCAN-D4 against ωB97M-V": {"on_each_member's_sign": {"agree": 26, "disagree": 0}, "on_each_pair's_order": {"agree": 287, "disagree": 18, "too_close_to_tell": 20}, "mean_difference": 35.2, "mean_absolute_difference_as_percent_of_the_mean_size": 13.5, "mean_absolute_difference_in_changes_between_members_as_percent_of_their_mean_size": 32.3}, "ωB97M(2) against ωB97M-V": {"on_each_member's_sign": {"agree": 26, "disagree": 0}, "on_each_pair's_order": {"agree": 298, "disagree": 6, "too_close_to_tell": 21}, "mean_difference": -1.22, "mean_absolute_difference_as_percent_of_the_mean_size": 6.9, "mean_absolute_difference_in_changes_between_members_as_percent_of_their_mean_size": 27.6}, "CCSD(T) against ωB97M-V": {"on_each_member's_sign": {"agree": 8, "disagree": 0}, "on_each_pair's_order": {"agree": 24, "disagree": 0, "too_close_to_tell": 4}, "mean_difference": 12.0, "mean_absolute_difference_as_percent_of_the_mean_size": 6.1, "mean_absolute_difference_in_changes_between_members_as_percent_of_their_mean_size": 11.7}}}, {"quantity": "the length of the bond that breaks, in Å", "methods_and_checks": ["Relaxed in PBE0-D3(BJ), in the DFT code. On 33 measured gas-phase bond lengths, PBE0-D3(BJ) is off by a mean of 0.009 Å (0.5%), and passes the marks that were set beforehand."], "members": [{"member": "CuF2 (X = F)", "PBE0-D3(BJ)": 1.717}, {"member": "CuCl2 (X = Cl)", "PBE0-D3(BJ)": 2.043}, {"member": "CuBr2 (X = Br)", "PBE0-D3(BJ)": 2.177}, {"member": "CuI2 (X = I)", "PBE0-D3(BJ)": 2.361}]}]}